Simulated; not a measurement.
{"formula": "KErO2", "space_group": "R-3m", "property": "point defect", "of": {"defect": "interstitial Er"}, "method": {"name": "HSE06 supercell at one k-point, with the atoms held where r²SCAN left them after a search in PBEsol, and corrected for its size, with the 4f electrons of Er held in the core, as many as Er³⁺ has", "program": "VASP 6.6.1, with our DFT code for the band gap and the permittivities, and pydefect 0.10.1 for the correction", "known_error": "This sort of defect wasn't checked systematically, but donors' levels deeper than 0.1 eV were 0.3 eV from measured ones on average, and anion vacancies' 0.5 eV; any level at which the 4f shell of Er gains or loses an electron is missing, and so is any charge that needs one."}, "notes": ["Charges from +3 to +1 were calculated, in a supercell of 64 atoms whose images lie 10.0 Å apart. There, at one mean-value k-point, away from Γ, VASP relaxed ten defect structures with PBEsol, and then, with r²SCAN, the best at each charge that the defect held. A relaxation stops, often at its first step in the second functional, once it is predicted to gain under 4 meV more in the first or 8 meV in the second, and that gain is counted. One that runs out of steps may have up to 50 meV left. The size correction (after Kumagai and Oba) uses a static permittivity of 8.4 to 15.4 by axis.", "Each charge's spin was chosen at a k-point that splits degenerate levels, and in PBEsol unless another came close there, so a higher one may be the true one. Only its likeliest places were calculated, so a lower one may have been missed. Only the nearest neighbours are listed, so longer bonds may be left out.", "The remaining notes are on the crystal's structure and ground state.", "Er is calculated as trivalent, with its 4f electrons held in the core, so their moment and levels are left out. Its PAW file is pslibrary's, regenerated with an added f projector that was set by agreement with VASP.", "The gap in r²SCAN is usually too narrow, but the 4f levels that are left out, above all Pr's and Tb's, can really lie inside a wide gap, and make the real one narrower still."], "caution": "Some of these results are doubtful; see the notes after them.", "structure": {"cell": {"a": 3.409, "c": 18.545}, "sites": [["K", "3a", 0, 0, 0], ["Er", "3b", 0, 0, 0.5], ["O", "6c", 0, 0, 0.2282]], "relaxed_in": "r²SCAN", "starting_structure": "a calculated one from the Materials Project"}, "values": {"host_band_gap_eV": 5.64, "stable_charges": [3, 2, 1, 0], "further_charges_may_be_stable": true, "transition_levels": [{"charges": "+3/+2", "above_valence_band_eV": 4.31, "below_conduction_band_eV": 1.33}, {"charges": "+2/+1", "above_valence_band_eV": 4.76, "below_conduction_band_eV": 0.88}, {"charges": "+1/0", "above_valence_band_eV": null, "below_conduction_band_eV": null}]}, "ground_state": {"method": "r²SCAN", "program": "our DFT code", "energy_above_hull_meV_per_atom": 0, "magnetic_order_without_4f_moments": "none"}, "notes_on_the_results": {"notes": ["VASP then ran HSE06 on three of the defect's structures and on the perfect cell, with the atoms held. Those are the states that were stable in r²SCAN or might become so, and the hybrid hasn't tested any other charge. The valence-band top is the perfect cell's highest level, moved by r²SCAN's step from its k-point to the true top, and the gap of 5.6 eV is HSE06's by our DFT code. The 4f electrons of Er are held in the core, so any band edge, level or trapping that they would bring is left out.", "As the Fermi level rises through the gap, the defect's charge goes from +3 to +2, then +1, then 0. (+3/+2) lies 4.31 eV above the valence-band top and 1.33 eV below the conduction-band bottom. (+2/+1) lies 4.76 eV above the valence-band top and 0.88 eV below the conduction-band bottom. (+1/0) isn't settled: at a charge of 0, a further electron may well be held like the one before it, but this method can't show by how much. It isn't known whether the defect can turn negative.", "Counting from the valence-band top, the study from r²SCAN's energies, in the same gap, has (+3/+2) at 4.24 eV; (+2/+1) at 4.70 eV; (+1/0) not settled.", "At a charge of +3, it has 4 O at 2.10 to 2.19 Å, and 3 K atoms have moved 0.7 Å away from it. At a charge of +2, with one unpaired electron and 39% of the atoms' spin on one Er, it has 4 O at 2.17 to 2.21 Å, and 3 K atoms have moved 0.7 to 0.8 Å away from it. At a charge of +1, with two unpaired electrons and 40% of the atoms' spin on one Er, it has 4 O at 2.20 to 2.30 Å and 1 K at 2.68 Å, and 3 K atoms have moved 0.7 to 0.8 Å away from it.", "HSE06 often makes so wide a gap too narrow, by a few tenths of an eV or, in the widest, by over 2 eV, so levels may lie further from one edge or both than is given, and one just inside the true gap may be missed.", "The remaining notes are on the crystal's structure and ground state.", "Learned potentials relaxed some other structures of this formula and put them higher, and DFT didn't calculate them, so one may still be lower."]}, "run_times": {"this_property": ["Our DFT code, r²SCAN single point (4 atoms, 196 k-points): 5 s on 4 vCPUs (AMD EPYC).", "Our DFT code, HSE06 single point with band energies (4 atoms, 100 k-points, bands at 1 k-point): 14 s on 16 vCPUs (AMD EPYC).", "Our DFT code, r²SCAN single point with band energies (4 atoms, 432 k-points, bands at 4 k-points): 6 s on 4 vCPUs (AMD EPYC).", "Our DFT code, r²SCAN DFPT Γ-point phonons, permittivity and Born charges with their ground state (4 atoms, 196 k-points, 256-point k-mesh for the field's response in a reduced basis, 480-point k-mesh for the sum of the electric susceptibility): 1.8 min on 4 vCPUs (AMD EPYC).", "pydefect, finite-size charge corrections, 16 runs: 2 to 3 s each on 4 vCPUs (AMD EPYC), summing to 35 s.", "Its runs, timed or not, include those on the perfect crystal, and the semilocal search for the defect's structures."]}}